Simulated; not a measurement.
{"formula": "CdZnGe2P4", "space_group": "I-4", "property": "point defect", "of": {"defect": "Al on Ge's site", "site": ["Ge", "2d", 0, 0.5, 0.75]}, "method": {"name": "HSE06 supercell at one k-point, with the atoms held where r²SCAN left them after a search in PBEsol, and corrected for its size", "program": "VASP 6.6.1, with our DFT code for the band gap and the permittivities, and pydefect 0.10.1 for the correction", "known_error": "Only two deep acceptors' levels were checked, which were 0.06 and 0.13 eV deeper than measured."}, "notes": ["Charges from +1 to −1 were calculated, in a supercell of 48 atoms whose images lie 10.4 Å apart. There, at one mean-value k-point, away from Γ, VASP relaxed eleven defect structures with PBEsol, and then, with r²SCAN, the best at each charge that the defect held. A relaxation stops, often at its first step in the second functional, once it is predicted to gain under 4 meV more in the first or 8 meV in the second, and that gain is counted. One that runs out of steps may have up to 50 meV left. The size correction (after Kumagai and Oba) uses a static permittivity of 12.8 to 12.9 by axis. Of two sites it is on the one that is lowest at a charge of −1, by 0.14 eV in PBEsol. Its other charges were started only there, and on another site its levels may differ.", "Only the nearest neighbours are listed, so longer bonds may be left out.", "A shallow level's depth isn't the hybrid's own, since the model takes its mass and permittivity from the study in r²SCAN.", "The remaining notes are on the crystal's structure and ground state.", "The gap in r²SCAN is typically 20 to 30% too narrow, by our tests."], "caution": "Some of these results are doubtful; see the notes after them.", "values": {"host_band_gap_eV": 1.84, "stable_charges": [0, -1], "transition_levels": [{"charges": "0/-1", "above_valence_band_eV": 0.03, "below_conduction_band_eV": 1.82, "kind": "shallow acceptor"}]}, "structure": {"cell": {"a": 5.594, "c": 10.817}, "sites": [["Cd", "2a", 0, 0, 0], ["Zn", "2c", 0, 0.5, 0.25], ["Ge", "2b", 0, 0, 0.5], ["Ge", "2d", 0, 0.5, 0.75], ["P", "8g", 0.2311, 0.2379, 0.6302]], "relaxed_in": "r²SCAN", "starting_structure": "a calculated one from the Open Quantum Materials Database"}, "ground_state": {"method": "r²SCAN", "program": "our DFT code", "energy_above_hull_meV_per_atom": 12, "magnetic_order": "none"}, "notes_on_the_results": {"notes": ["VASP then ran HSE06 on two of the defect's structures and on the perfect cell, with the atoms held. Those are the states that were stable in r²SCAN or might become so, and the hybrid hasn't tested any other charge. The valence-band top is the perfect cell's highest level, moved by r²SCAN's step from its k-point to the true top, and the gap of 1.8 eV is HSE06's by our DFT code.", "As the Fermi level rises through the gap, the defect's charge goes from 0 to −1. (0/−1) is shallow: no deeper state of its hole was found, and a hydrogen-like model with a calculated band mass of 0.35 free-electron masses binds it by roughly 0.029 eV. No positive state was found to be stable in the gap.", "Counting from the valence-band top, the study from r²SCAN's energies, in the same gap, has (0/−1) shallow, about 0.029 eV from the valence-band top by a hydrogen-like model.", "At a charge of −1, it has 4 P at 2.35 Å, where Ge had 4 P at 2.35 Å.", "In HSE06 some of the charge is in a band at a charge of 0, so that state is left out.", "These further numbers aren't settled. A state at a charge of 0 isn't counted, since some of the charge is in a band. If it is counted, then by HSE06's own states, at 0 and −1, (0/−1) lies 0.12 eV above the valence-band top. The energy of so spread a hole depends on the cell. At its one k-point, the perfect crystal's highest filled level lies 0.23 eV below the valence-band top, and the hole gains up to 0.13 eV by exchange with itself."]}, "run_times": {"this_property": ["Our DFT code, r²SCAN single point (8 atoms, 4×4×4 k-mesh): 5 s on 4 vCPUs (Intel Xeon 6975P-C).", "Our DFT code, HSE06 single point with band energies (8 atoms, 5×5×5 k-mesh, bands at 2 k-points): 71 s on 16 vCPUs (AMD EPYC).", "Our DFT code, r²SCAN single point with band energies (8 atoms, 128 k-points, bands at 4 k-points): 6 s on 4 vCPUs (AMD EPYC).", "Our DFT code, r²SCAN DFPT Γ-point phonons, permittivity and Born charges with their ground state (8 atoms, 128 k-points, 9×9×9 k-mesh for the density and further k-points of its own for the field's response): 1.7 min on 16 vCPUs (AMD EPYC).", "pydefect, finite-size charge corrections, 11 runs: 2 to 3 s each on 4 vCPUs (AMD EPYC), summing to 27 s.", "Its runs, timed or not, include those on the perfect crystal, and the semilocal search for the defect's structures."]}}